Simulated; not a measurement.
{"formula": "Bi3(TeO6)(BO3)", "space_group": "P6_3", "property": "relaxed structure and ground state", "method": {"name": "r²SCAN", "program": "dft", "spin_orbit_shift_from": {"band gap": "r²SCAN+SOC", "formation energy": "r²SCAN+SOC"}, "in_general": "The crystal is relaxed with density functional theory in a plane-wave PAW code, using r²SCAN, a meta-GGA functional, with spin. DFT starts from a learned potential's guess (PET-MAD or PET-OMat) where that lies near the starting structure, and from the starting structure too where the guess goes far. A few collinear magnetic orders are tried wherever a moment survives, and the relaxation keeps the starting symmetry unless such an order lowers it. All this is at 0 K, for perfectly ordered crystals, without zero-point energy, spin–orbit coupling, a Hubbard U or long-range dispersion forces."}, "values": {"volume_Å3_per_atom": 14.05, "density_g_per_cm3": 7.67, "formation_energy_eV_per_atom": -1.553, "cohesive_energy_eV_per_atom": 4.47, "band_gap_eV": 3.33, "least_direct_gap_eV": 3.43, "formation_energy_with_spin_orbit_eV_per_atom": -1.439, "band_gap_with_spin_orbit_eV": 2.88, "magnetic_order": "none"}, "structure": {"cell": {"a": 8.798, "c": 5.87}, "sites": [["Bi", "6c", 0.0491, 0.3466, 0], ["B", "2a", 0, 0, 0.1851], ["Te", "2b", "1/3", "2/3", 0.5275], ["O", "6c", 0.079, 0.1799, 0.6798], ["O", "6c", 0.1249, 0.5842, 0.7161], ["O", "6c", 0.2141, 0.7538, 0.3395]], "relaxed_in": "r²SCAN", "starting_structure": "a measured one from the Crystallography Open Database", "before_relaxation": {"space_group": "P6_3", "cell": {"a": 8.751, "c": 5.898}, "sites": [["Bi", "6c", 0.0479, 0.3462, 0], ["B", "2a", 0, 0, 0.1819], ["Te", "2b", "1/3", "2/3", 0.5256], ["O", "6c", 0.0804, 0.1813, 0.6736], ["O", "6c", 0.126, 0.5853, 0.7111], ["O", "6c", 0.2135, 0.7536, 0.339]]}}, "measured": ["Measured at an unlisted temperature: a = 8.751 Å and c = 5.898 Å (Xia et al., Journal of the American Chemical Society, 2016; COD 4125285). The relaxed volume is 0.6% larger. In the measured cell, the relaxed fractional coordinates put every atom within 0.03 Å of its measured place."], "notes_on_the_results": {"notes": ["Relaxed Bi₃(TeO₆)(BO₃): space group P6_3, 28 atoms in the primitive cell, 14.05 Å³ per atom, 7.67 g/cm³", "Neighbours: Bi has 6 O at 2.23 to 2.50 Å. B has 3 O at 1.37 Å. Te has 6 O (3 at 1.93 and 3 at 1.95 Å) [TeO₆ octahedron, angles 83 to 97°]. O1 has 1 B at 1.37 Å and 2 Bi at 2.30 and 2.48 Å. O2 has 1 Te at 1.95 Å and 2 Bi at 2.29 and 2.49 Å. O3 has 1 Te at 1.93 Å and 2 Bi at 2.23 and 2.50 Å.", "Formation energy: −1.553 eV per atom, from rhombohedral Bi (space group R-3m), α-rhombohedral B (space group R-3m), trigonal Te (space group P3_121) and O₂ molecules.", "Magnetism: no moments survive from a start with parallel spins.", "Band gap (r²SCAN): 3.33 eV, indirect, from a point near k = (0, 0, 0.16) to Γ. At their nearest, the two edges' k-points lie 0.17 Å⁻¹ apart. The least direct gap is 3.43 eV, at a point near k = (0, 0, 0.1). Here k is in the reciprocal axes of the conventional cell.", "Band gap in r²SCAN, with spin–orbit coupling: 2.88 eV, against 3.33 eV without it. With it the least direct gap is 2.96 eV.", "In r²SCAN the coupling raises the formation energy by 0.114 eV per atom, to −1.439."]}, "run_times": {"this_calculation": ["r²SCAN single point, 2 runs (28 atoms, 36 k-points): 19 s and 35 s (spin-polarised) on 4 vCPUs (AMD EPYC).", "r²SCAN single point (28 atoms, 175 k-points): 12 s on 16 vCPUs (AMD EPYC).", "r²SCAN relaxation (28 atoms, 36 k-points, 7 steps): 17 s on 16 vCPUs (AMD EPYC).", "r²SCAN single point with band energies (28 atoms, 36 k-points, bands at 53 k-points): 18 s on 16 vCPUs (AMD EPYC).", "r²SCAN single point with band energies (28 atoms, 36 k-points, bands at 10 k-points): 26 s on 4 vCPUs (AMD EPYC).", "r²SCAN+SOC single point with band energies, 2 runs (28 atoms, 36 k-points): 35 s (with a search for the band edges over many further k-points) and 41 s (bands at 12 k-points) on 16 vCPUs (AMD EPYC).", "Together these used 38 vCPU-minutes."]}}